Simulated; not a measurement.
{"formula": "Ca3Ni3Ga8", "space_group": "Immm", "property": "plasma frequency and Fermi velocity", "method": {"name": "r²SCAN", "program": "The DFT code and BoltzTraP2 26.3.1", "known_error": "In our tests on 28 metals, its plasma frequencies missed the measured ones by 13% in the median and were mostly too high, most of all in the magnets Fe and FeSn, at 1.7 and 2.6 times the measured."}, "notes": ["BoltzTraP2 interpolated the bands from 1031 irreducible k-points. The sums over the Fermi surface are at 300 K, without spin–orbit coupling. The plasma frequency is Drude's, unscreened. All electrons are taken to have one mean free path λ, which isn't calculated. Correlations that make electrons heavier are left out."], "structure": {"cell": {"a": 4.154, "b": 9.671, "c": 12.177}, "sites": [["Ca", "2a", 0, 0, 0], ["Ca", "4i", 0, 0, 0.3216], ["Ni", "2d", 0.5, 0, 0.5], ["Ni", "4h", 0, 0.2249, 0.5], ["Ga", "8l", 0, 0.2904, 0.1142], ["Ga", "8l", 0, 0.3576, 0.3312]], "relaxed_in": "r²SCAN", "starting_structure": "a calculated one from the Alexandria database"}, "values": {"plasma_frequency_eV": 3.66, "rms_fermi_velocity_1e5_m_per_s": 5.05, "resistivity_times_mean_free_path_1e-16_ohm_m2": 19.8, "lowest_plasma_frequency_eV": 3.05, "highest_plasma_frequency_eV": 4.51, "resistivity_times_mean_free_path_along_best_axis_1e-16_ohm_m2": 12.6, "resistivity_times_mean_free_path_along_worst_axis_1e-16_ohm_m2": 29.6}, "ground_state": {"method": "r²SCAN", "program": "dft", "energy_above_hull_meV_per_atom": 66, "magnetic_order": "none"}, "notes_on_the_results": {"notes": ["The plasma frequency is 4.51 eV along a, 3.25 along b and 3.05 along c, with a root mean square of 3.66. On their own k-mesh, these sums have 0.35 states per eV and atom at the Fermi level.", "The resistivity times λ is 12.6 × 10⁻¹⁶ Ω m² along a, 25.8 along b and 29.6 along c, with a harmonic mean of 19.8."]}, "run_times": {"this_property": ["r²SCAN single point with band energies, 7 runs (14 atoms, 192 k-points): from 27 s (bands at 154 k-points) to 75 s (bands at 1,031 k-points) on 16 vCPUs (Intel Xeon), summing to 5.5 min.", "BoltzTraP2, band interpolation and Boltzmann transport, 4 runs (14 atoms, 8 bands): from 4 s (60 irreducible k-points) to 7 s (1,031 irreducible k-points) on 4 vCPUs (AMD EPYC), summing to 19 s.", "Together these used 89 vCPU-minutes."]}}